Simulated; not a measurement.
{"formula": "Ca2CoB10", "space_group": "Pbam", "property": "Bader charges", "method": {"name": "r²SCAN, with Bader's analysis of the density", "program": "our DFT code", "known_error": "In our tests on over 100 crystals, our DFT code's and VASP's mean charges of an element differed by 0.01 e in the median, and by about 0.3 e at most, in perchlorates, where our DFT code's match a calculation with all the electrons."}, "notes": ["A Bader charge is not an oxidation state: in a salt it's usually smaller, and in an alloy it also counts how the atoms share the space.", "Our own script averages the atoms' charges, and gives any maximum of the density on a bond between two like atoms of a non-metal or metalloid to those atoms.", "Electrons between the atoms, as in an electride, count as an atom's unless the density has a maximum there.", "The remaining notes are on the crystal's structure and ground state.", "r²SCAN puts the magnetic metals Cr, Fe and Co too low in energy beside many of their compounds, so one that has been made can seem unstable, most of all where that element is among its competing phases.", "r²SCAN can give a metal moments that are too large, or that the real one lacks, and can choose the wrong order."], "values": {"mean_charges_e": {"Ca": 1.51, "Co": 0.16, "B": -0.32}, "mean_basin_volumes_Å3": {"Ca": 12.2, "Co": 11.3, "B": 9.4}}, "structure": {"cell": {"a": 5.59, "b": 11.144, "c": 4.176}, "sites": [["Ca", "4g", 0.1896, 0.3628, 0], ["Co", "2b", 0, 0, 0.5], ["B", "4h", 0.0245, 0.1853, 0.5], ["B", "4h", 0.1289, 0.541, 0.5], ["B", "4h", 0.1661, 0.6982, 0.5], ["B", "8i", 0.1963, 0.1123, 0.2023]], "relaxed_in": "r²SCAN", "starting_structure": "a calculated one from the Alexandria database"}, "ground_state": {"method": "r²SCAN", "program": "our DFT code", "energy_above_hull_meV_per_atom": 19, "magnetic_order": "antiferromagnetic"}, "run_times": {"this_property": ["Our DFT code, r²SCAN single point with Bader charges (52 atoms, 192 k-points, spin-polarised): 1.8 min on 16 vCPUs (AMD EPYC)."]}}